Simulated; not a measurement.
{"material": "amorphous SiO₂/largely crystalline HfO₂ with an oxide layer of 75% Th and 25% B", "family": "dipole layers between amorphous silica and largely crystalline hafnia", "design": {"dopant": "B", "codopant": "Th", "share": 75}, "added_cations_1e14_per_cm2": {"B": 1.81, "Th": 5.44}, "method": "Learned potentials made this structure. NEP89 quenched the two films, and PET-MAD relaxed them, and then, with every mass set to 25 u, melted the middle of the stack at 5000 K, held it at 3200 K for 4.5 ps, cooled it to 1400 K in 9 ps and then to 100 K, and relaxed it. r²SCAN at 500 eV (PAW, Γ point, dipole correction) then relaxed it for up to 12 steps, towards 0.12 eV/Å. Atoms tagged 0 stayed where the potentials put them, and those tagged 2 moved as one body. The undoped stacks' and crystalline oxides' values were calculated beforehand in the DFT code, with the same PAW files. A threshold shift is the vacuum step of a blank, which is the same stack with a layer of HfO₂, less this stack's.", "check_against_measurements": "This method missed its check: for six elements, differences between mean shifts were 0.32 V off, where 0.25 was allowed and predicting no change gives 0.44. That supports a large change's direction, and not its size. The other quantities are unchecked. No measured shift was compared for B. No measured shift was compared for Th.", "limits": "There is no silicon channel, gate metal or fixed charge, and the layer was put at the interface by hand. The potentials have no explicit long-range electrostatics. PET-MAD's energies favour large dipoles more than r²SCAN's do, so it probably exaggerates differences between layers. The slab's free faces can set its gap. The melt's height is fixed by an assumed volume for each oxide, which the added thickness mostly repeats.", "note": "This is one small glass. Its step scatters from glass to glass by 0.6 to 1.2 V, depending on the layer, so only the mean of many is a prediction. A state's shares are as the DFT code divides it among the atoms, and another division would give other shares.", "zero_of_the_shifts": "The blank only adds HfO₂ to HfO₂, which should shift nothing, yet its vacuum step lies 0.26 ± 0.05 V from that of the stack with no layer, for an unknown cause. So the zero of these shifts is unsure by about that much, and those from the blank were mostly more negative than the measured ones.", "threshold_shift_of_all_cells_V": {"mean": -0.376, "standard_error": 0.064, "cells": 128, "mean_from_the_stack_with_no_layer": -0.111}, "r2SCAN": {"vacuum_step_hafnia_less_silica_eV": -1.051, "slab_gap_eV": 4.19, "highest_filled_state_shares": {"Si": 0.0, "O": 0.95, "Hf": 0.04, "Th": 0.01, "B": 0.0}, "lowest_empty_state_shares": {"Si": 0.0, "O": 0.4, "Hf": 0.56, "Th": 0.03, "B": 0.0}, "threshold_shift_V": -0.342, "largest_force_left_eV_per_angstrom": 0.727, "dopants": {"B": {"effective_coordination_number": 2.94, "oxygen_bond_angstrom": 1.368, "share_of_its_oxygens_on_Si": 0.17, "share_of_its_oxygens_on_Hf": 0.33}, "Th": {"effective_coordination_number": 6.14, "oxygen_bond_angstrom": 2.358, "share_of_its_oxygens_on_Si": 0.23, "share_of_its_oxygens_on_Hf": 0.7}}, "Si_O_Si_bridges": 44, "oxygens_on_one_Si": 8, "O_O_bonds": 0}, "structure_from_the_learned_potentials": {"cell_angstrom": [10.5, 10.5, 29.0], "elements": "Si O O O O O O O O O Si Si O Si O O O O O Si O O Si Si Si O O Si O O O O O Si Si Si Si O O O Si O Si O O Si O Si O O O O O O O Si Si O O Si O Si Si O O Si O O O O O Si Hf Hf O Hf Hf O O O Hf O Hf O O O O O O O O O O O Hf Hf O O O O O O O O O O O Hf O O O Hf O Hf Hf O Hf O O Hf O Hf Hf O O Hf O O Hf O O Hf Hf O Hf O O O Hf O Hf O O Hf O Th O Th O O O O O O Th O O B O O Th O Th Th O O B", "tags": "01001000000011111010000110011010001111010101011010101011001001100001111011121212221222222221112211222112122112121211121212221112211121211112122111111111111111111111111", "positions_angstrom": [[1.001, 0.464, 6.238], [0.646, 9.068, 9.876], [0.733, 9.462, 5.612], [10.414, 1.648, 5.897], [2.626, 7.934, 11.008], [9.079, 9.995, 8.576], [3.467, 5.588, 7.451], [7.79, 6.24, 5.25], [2.524, 7.428, 5.625], [0.857, 7.606, 7.563], [3.625, 1.691, 6.702], [9.263, 5.832, 5.833], [6.745, 4.218, 14.855], [3.872, 8.923, 11.336], [6.21, 9.959, 13.505], [2.409, 1.798, 16.079], [5.591, 3.943, 11.591], [1.061, 4.887, 7.8], [0.125, 1.013, 10.149], [0.24, 6.236, 8.193], [2.949, 3.075, 7.189], [9.174, 3.035, 7.93], [0.988, 7.881, 5.961], [7.031, 4.731, 11.405], [4.645, 2.594, 11.62], [4.939, 6.402, 5.302], [7.831, 2.153, 5.872], [9.862, 2.219, 10.882], [0.499, 6.462, 9.779], [4.55, 7.909, 7.382], [4.96, 1.769, 10.245], [6.599, 3.22, 7.93], [0.977, 0.293, 7.844], [2.572, 4.368, 8.063], [8.217, 4.144, 14.162], [0.08, 10.337, 9.098], [1.975, 3.963, 11.102], [7.332, 8.858, 10.411], [10.41, 6.859, 5.24], [5.136, 8.067, 11.878], [3.802, 6.824, 6.417], [8.394, 2.396, 10.144], [9.294, 2.764, 6.306], [7.57, 4.678, 9.854], [5.089, 1.95, 6.034], [6.376, 7.617, 10.946], [2.72, 4.272, 9.664], [7.906, 3.385, 8.907], [4.984, 1.682, 12.945], [3.947, 0.714, 7.935], [4.315, 10.373, 15.12], [9.305, 6.053, 7.457], [9.557, 1.848, 12.395], [6.349, 5.993, 7.412], [0.462, 3.426, 10.802], [4.742, 0.164, 13.519], [7.565, 9.588, 8.906], [6.233, 4.165, 5.475], [0.142, 8.223, 14.186], [6.339, 5.727, 5.806], [6.504, 0.295, 8.68], [4.941, 0.521, 9.206], [1.048, 7.734, 10.638], [2.498, 0.951, 5.79], [7.126, 8.416, 7.887], [6.422, 2.822, 6.343], [9.533, 4.225, 5.581], [8.007, 4.098, 12.538], [5.634, 7.021, 9.642], [3.06, 2.9, 11.731], [4.352, 9.734, 10.007], [5.906, 7.376, 8.117], [1.904, 5.247, 19.116], [8.852, 3.786, 19.546], [1.82, 5.131, 12.202], [8.794, 7.218, 23.331], [5.355, 5.106, 19.125], [1.791, 8.473, 21.746], [6.56, 9.008, 17.543], [1.794, 0.498, 21.941], [3.543, 9.885, 22.23], [5.293, 8.473, 21.748], [10.166, 9.076, 16.05], [0.047, 6.069, 23.754], [3.543, 3.262, 23.701], [8.794, 5.746, 21.945], [0.044, 8.508, 23.703], [5.292, 3.222, 21.745], [7.04, 3.261, 23.701], [7.043, 8.511, 23.706], [3.545, 0.822, 23.755], [7.48, 2.015, 19.274], [3.534, 4.886, 20.116], [8.847, 0.932, 17.325], [3.544, 4.633, 22.23], [0.044, 9.883, 22.233], [9.312, 8.906, 17.936], [2.846, 6.666, 15.023], [0.044, 3.26, 23.699], [7.043, 0.821, 23.76], [1.794, 3.223, 21.745], [6.864, 10.123, 20.032], [0.26, 4.466, 20.125], [3.544, 6.071, 23.757], [0.408, 7.022, 16.365], [8.793, 8.473, 21.748], [5.296, 0.497, 21.941], [3.262, 0.149, 16.97], [1.429, 3.765, 15.232], [5.292, 5.747, 21.942], [10.289, 0.423, 15.173], [7.043, 9.884, 22.235], [3.605, 9.524, 20.185], [1.795, 7.218, 23.328], [5.394, 1.665, 19.838], [1.713, 3.403, 18.281], [5.353, 8.94, 19.184], [8.793, 0.497, 21.946], [1.553, 7.255, 18.864], [5.294, 1.968, 23.329], [5.896, 7.396, 15.413], [8.793, 1.969, 23.33], [5.293, 7.218, 23.331], [7.042, 6.072, 23.755], [3.731, 8.706, 17.746], [1.637, 2.151, 19.823], [6.98, 4.508, 20.124], [0.044, 0.821, 23.756], [1.795, 1.97, 23.328], [8.252, 9.046, 15.284], [0.015, 9.87, 20.137], [1.76, 9.112, 19.581], [7.042, 4.634, 22.23], [10.084, 1.91, 19.494], [0.045, 4.634, 22.229], [8.796, 2.766, 14.891], [5.23, 3.155, 18.508], [8.924, 3.611, 17.507], [8.806, 0.264, 19.17], [1.796, 5.748, 21.938], [2.34, 7.408, 16.818], [3.54, 8.512, 23.7], [8.793, 3.222, 21.746], [6.306, 9.351, 15.576], [3.84, 3.524, 15.272], [0.03, 2.271, 16.539], [9.259, 5.32, 14.5], [7.941, 7.032, 17.624], [6.253, 5.191, 17.296], [9.442, 9.49, 12.532], [1.686, 9.366, 16.497], [8.877, 5.782, 18.9], [0.264, 7.525, 12.052], [3.508, 1.831, 20.272], [6.96, 2.614, 16.87], [3.604, 9.97, 12.558], [6.781, 0.923, 15.585], [2.603, 3.056, 15.492], [4.891, 0.511, 18.215], [3.376, 5.749, 17.595], [0.86, 5.918, 14.06], [6.035, 7.06, 19.188], [4.89, 5.492, 15.432], [8.458, 0.594, 13.755], [1.895, 0.471, 18.554], [7.014, 6.342, 11.725], [10.233, 8.514, 12.913]]}, "structure_after_r2SCAN": {"cell_angstrom": [10.5, 10.5, 29.0], "elements": "Si O O O O O O O O O Si Si O Si O O O O O Si O O Si Si Si O O Si O O O O O Si Si Si Si O O O Si O Si O O Si O Si O O O O O O O Si Si O O Si O Si Si O O Si O O O O O Si Hf Hf O Hf Hf O O O Hf O Hf O O O O O O O O O O O Hf Hf O O O O O O O O O O O Hf O O O Hf O Hf Hf O Hf O O Hf O Hf Hf O O Hf O O Hf O O Hf Hf O Hf O O O Hf O Hf O O Hf O Th O Th O O O O O O Th O O B O O Th O Th Th O O B", "tags": "01001000000011111010000110011010001111010101011010101011001001100001111011121212221222222221112211222112122112121211121212221112211121211112122111111111111111111111111", "positions_angstrom": [[1.001, 0.464, 6.238], [0.699, 9.125, 9.843], [0.733, 9.462, 5.612], [10.414, 1.648, 5.897], [2.609, 8.027, 11.089], [9.079, 9.995, 8.576], [3.467, 5.588, 7.451], [7.79, 6.24, 5.25], [2.524, 7.428, 5.625], [0.857, 7.606, 7.563], [3.625, 1.691, 6.702], [9.263, 5.832, 5.833], [6.978, 4.731, 14.68], [3.88, 9.004, 11.371], [6.2, 10.109, 13.652], [2.624, 2.405, 15.959], [5.62, 4.04, 11.475], [1.061, 4.887, 7.8], [0.116, 1.077, 10.123], [0.24, 6.236, 8.193], [2.949, 3.075, 7.189], [9.174, 3.035, 7.93], [0.988, 7.881, 5.961], [7.071, 4.797, 11.315], [4.658, 2.706, 11.534], [4.939, 6.402, 5.302], [7.831, 2.153, 5.872], [9.891, 2.286, 10.888], [0.501, 6.514, 9.778], [4.55, 7.909, 7.382], [4.928, 1.846, 10.174], [6.599, 3.22, 7.93], [0.977, 0.293, 7.844], [2.572, 4.368, 8.063], [8.422, 4.425, 13.974], [0.07, 10.378, 9.097], [1.994, 4.064, 11.095], [7.323, 8.882, 10.407], [10.41, 6.859, 5.24], [5.134, 8.107, 11.91], [3.802, 6.824, 6.417], [8.397, 2.439, 10.165], [9.294, 2.764, 6.306], [7.61, 4.741, 9.773], [5.089, 1.95, 6.034], [6.362, 7.665, 10.945], [2.752, 4.29, 9.651], [7.906, 3.385, 8.907], [5.085, 1.818, 12.834], [3.947, 0.714, 7.935], [4.227, 10.814, 15.053], [9.305, 6.053, 7.457], [9.617, 1.908, 12.396], [6.349, 5.993, 7.412], [0.49, 3.494, 10.798], [4.768, 0.359, 13.491], [7.565, 9.588, 8.906], [6.233, 4.165, 5.475], [0.19, 8.582, 14.086], [6.339, 5.727, 5.806], [6.504, 0.295, 8.68], [4.945, 0.548, 9.201], [1.043, 7.799, 10.634], [2.498, 0.951, 5.79], [7.126, 8.416, 7.887], [6.422, 2.822, 6.343], [9.533, 4.225, 5.581], [8.088, 4.159, 12.399], [5.621, 7.051, 9.649], [3.086, 3.021, 11.757], [4.385, 9.763, 10.025], [5.906, 7.376, 8.117], [1.729, 5.893, 18.9], [8.708, 4.438, 19.352], [1.884, 5.323, 12.089], [8.59, 7.919, 23.131], [5.152, 5.72, 18.828], [1.587, 9.173, 21.546], [6.889, 9.778, 17.739], [1.59, 1.198, 21.741], [3.339, 10.585, 22.03], [5.089, 9.173, 21.548], [10.351, 9.42, 15.979], [-0.158, 6.769, 23.554], [3.339, 3.962, 23.501], [8.59, 6.446, 21.745], [-0.161, 9.209, 23.503], [5.088, 3.922, 21.545], [6.835, 3.961, 23.501], [6.839, 9.211, 23.506], [3.341, 1.522, 23.555], [7.35, 2.67, 19.077], [3.331, 5.461, 19.918], [8.754, 1.494, 17.183], [3.34, 5.334, 22.03], [-0.161, 10.584, 22.033], [9.734, 9.317, 17.872], [3.217, 7.27, 14.819], [-0.16, 3.96, 23.499], [6.838, 1.522, 23.56], [1.59, 3.924, 21.545], [6.636, 10.88, 19.956], [0.168, 5.072, 19.939], [3.34, 6.771, 23.557], [0.852, 7.358, 16.181], [8.588, 9.173, 21.548], [5.091, 1.197, 21.741], [3.264, 0.78, 16.908], [1.548, 4.303, 15.176], [5.088, 6.448, 21.742], [10.464, 0.787, 15.245], [6.839, 10.584, 22.035], [3.306, 10.069, 19.787], [1.591, 7.918, 23.128], [5.248, 2.372, 19.706], [1.585, 4.048, 18.054], [5.232, 9.572, 19.106], [8.588, 1.197, 21.746], [1.766, 7.879, 18.68], [5.09, 2.669, 23.128], [6.32, 7.899, 15.601], [8.589, 2.669, 23.13], [5.089, 7.919, 23.131], [6.838, 6.772, 23.555], [4.3, 9.313, 17.175], [1.466, 2.87, 19.676], [6.82, 5.188, 19.914], [-0.16, 1.521, 23.555], [1.59, 2.67, 23.128], [8.336, 9.542, 15.484], [-0.23, 10.614, 19.983], [1.367, 9.795, 19.169], [6.838, 5.334, 22.03], [9.942, 2.568, 19.314], [-0.16, 5.334, 22.029], [8.872, 3.072, 14.797], [5.096, 3.76, 18.301], [8.888, 4.154, 17.318], [8.582, 0.926, 19.012], [1.592, 6.448, 21.738], [2.722, 7.928, 16.667], [3.335, 9.212, 23.5], [8.588, 3.923, 21.546], [6.15, 9.925, 15.828], [3.973, 4.245, 15.21], [0.078, 2.75, 16.507], [9.53, 5.57, 14.146], [7.862, 7.682, 17.576], [6.282, 5.698, 17.095], [9.225, 9.61, 12.5], [1.801, 9.809, 16.828], [8.915, 6.365, 18.731], [0.173, 7.709, 12.002], [3.335, 2.389, 20.075], [6.922, 3.198, 16.71], [3.655, 10.095, 12.554], [6.692, 1.396, 15.49], [2.759, 3.677, 15.424], [4.864, 1.136, 18.079], [3.55, 6.301, 17.483], [1.122, 6.319, 14.0], [5.862, 7.686, 18.981], [5.207, 6.111, 15.093], [8.478, 0.787, 13.873], [1.651, 1.253, 18.287], [7.012, 6.389, 11.716], [10.136, 8.73, 12.838]]}, "run_times": ["melt and quench of 2 cells with the learned potential PET-MAD, 64 runs (167 atoms): 2,367 to 5,486 s each on 4 vCPUs (AMD EPYC, Intel Xeon).", "r²SCAN relaxation, 128 runs (167 atoms): 151 to 1,305 s each on 16 vCPUs (AMD EPYC, Intel Xeon).", "HSE06 single point, 4 runs (167 atoms): 779 to 1,494 s each on 16 vCPUs (AMD EPYC, Intel Xeon)."]}